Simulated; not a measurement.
{"formula": "InTaO4", "space_group": "P2/c", "property": "point defect", "of": {"defect": "In on Ta's site"}, "method": {"name": "r²SCAN supercell at one k-point, searched from several starting structures in PBEsol, corrected for its size, and set against HSE06's band edges", "program": "VASP 6.6.1, with our DFT code for the band edges and the permittivity, and pydefect 0.10.1 for the correction", "known_error": "This sort of defect wasn't checked systematically, but donors' levels deeper than 0.1 eV were 0.4 eV from measured ones on average, and anion vacancies' 0.6 eV, and localised holes were up to 0.8 eV too deep; formation energies were 0.5 eV off for Schottky and Frenkel pairs, nearly all in halides, and a like calculation of neutral oxygen vacancies was 0.8 eV off."}, "notes": ["Charges from +4 to −2 were calculated, in a supercell of 96 atoms whose images lie 11.3 Å apart. There, at one mean-value k-point, away from Γ, VASP relaxed 23 defect structures with PBEsol, and then, with r²SCAN, the best at each charge that the defect held. A relaxation stops, often at its first step in the second functional, once it is predicted to gain under 4 meV more in the first or 8 meV in the second, and that gain is counted. One that runs out of steps may have up to 50 meV left. The size correction (after Kumagai and Oba) uses a static permittivity of 15 to 21 by axis.", "The remaining notes are on the crystal's structure and ground state.", "In a wide-gap oxide of Ti, V, Nb, Ta, Mo or W, the gap in r²SCAN is typically 0 to 15% below the measured edge of absorption, by our tests."], "caution": "Some of these results are doubtful; see the notes after them.", "values": {"host_band_gap_eV": 5.3, "stable_charges": [0, -1, -2], "further_charges_may_be_stable": true, "transition_levels": [{"charges": "0/-1", "above_valence_band_eV": null, "below_conduction_band_eV": null}, {"charges": "-1/-2", "above_valence_band_eV": 1.8, "below_conduction_band_eV": 3.5, "kind": "hole localised at the defect"}], "formation_energy_with_fermi_level_at_valence_band_top_eV": {"0": 4.11, "-1": 5.03, "-2": 6.82}, "formation_energy_with_fermi_level_in_mid_gap_eV": 1.52, "growth_for_these_energies": {"favours_the_defect": "most", "chemical_potentials_from_elements_at_0_K_eV": {"In": -2.98, "Ta": -8.42}, "in_equilibrium_with": ["O₂ gas at 1000 K and 1 bar", "solid In₂O₃ from the Materials Project"]}, "opposite_growth": {"chemical_potentials_from_elements_at_0_K_eV": {"In": 0.0, "Ta": -2.52}, "in_equilibrium_with": ["elemental In", "solid Ta₂O₅ (structure by analogy)"], "adds_to_formation_energy_eV": 2.92}, "unpaired_electrons": {"0": 2, "-1": 1, "-2": 0}, "capture_of_a_carrier": {"charge_before": -1, "captures": "electron", "zero_phonon_line_eV": 3.5, "relaxation_energy_eV": 1.08, "mean_phonon_energy_meV": 51, "huang_rhys_factor": 21.3, "classical_barrier_to_nonradiative_capture_eV": 1.37, "emission_peak_if_radiative_eV": 2.43, "emission_width_at_300_K_eV": 0.63}}, "structure": {"cell": {"a": 4.842, "b": 5.799, "c": 5.168, "beta": 91.31}, "sites": [["In", "2e", 0, 0.1771, 0.25], ["Ta", "2f", 0.5, 0.6732, 0.25], ["O", "4g", 0.2404, 0.1202, 0.5993], ["O", "4g", 0.2856, 0.397, 0.0633]], "relaxed_in": "r²SCAN", "starting_structure": "a measured one from the Crystallography Open Database"}, "ground_state": {"method": "r²SCAN", "program": "our DFT code", "energy_above_hull_meV_per_atom": 0, "magnetic_order": "none"}, "notes_on_the_results": {"notes": ["Aligned by the mean electrostatic potential, HSE06's valence-band top lies 0.74 eV below r²SCAN's, and its conduction-band bottom 0.31 eV above r²SCAN's, whose gap is 4.25 eV with the supercell's settings. These values leave out spin–orbit coupling, which hardly changes the ground state's gap. Unless it is said below, a deep level stays put while those edges move, so its depth changes by that edge's shift.", "The level (0/−1) isn't settled, since if the localised hole comes out too deep, it comes out too near the valence band. The crossing (0/−2) doesn't depend on that, and lies 1.36 eV above the valence-band top. At the level (−1/−2) the hole is localised on a single O (one with 3 In neighbours). Its energy is taken from the orbital that it empties, in the distorted cell with that orbital filled, since r²SCAN would spread it out, and moves with the valence-band top from r²SCAN to HSE06.", "At a charge of −2, it has 6 O at 2.05 to 2.25 Å, where Ta had 6 O at 1.89 to 2.13 Å. At a charge of 0, with two unpaired electrons and 74% of the atoms' spin on two O, it has 6 O at 2.09 to 2.15 Å, where Ta had 6 O at 1.89 to 2.13 Å. At a charge of +1, with one unpaired electron and 73% of the atoms' spin on one O, it has 6 O at 2.09 to 2.18 Å, where Ta had 6 O at 1.89 to 2.13 Å, and 2 O atoms have moved 0.8 Å off their sites. At a charge of +2, it has 6 O at 2.06 to 2.38 Å, where Ta had 6 O at 1.89 to 2.13 Å, and lies 0.3 Å off the site, and one O atom has moved 1.7 Å off its site. At a charge of +3, with one unpaired electron and 40% of the atoms' spin on one O, it has 6 O at 2.04 to 2.45 Å, where Ta had 6 O at 1.89 to 2.13 Å, and lies 0.4 Å off the site, and one O atom has moved 1.6 Å off its site. At a charge of −1 the defect has the localised hole. 84% of its orbital is on one O. The O's 3 bonds to In, of 2.05 to 2.09 Å, lengthen by 0.11 Å.", "At a charge of −1 the defect can capture an electron from the conduction-band bottom, which frees 3.50 eV. The atoms then move, by 3.0 amu^½ Å in mass-weighted distance, and give 1.08 eV to phonons, so the emission peaks at 2.43 eV. Of that relaxation, 0.33 eV is the correction for the cell's size, mostly for the ions' polarisation beyond it. The motion and its forces are only those within the cell. By the forces that set off that motion, the phonons' mean energy is 51 meV, and so the Huang–Rhys factor is 21. That makes the band 0.55 eV wide at half its height in the cold, and 0.63 eV at 300 K. The two states' parabolas cross 1.4 eV up, which is the classical barrier to capture without light. Any error in HSE06's gap passes into these energies. Stiff modes rule the phonons' mean energy, so the Huang–Rhys factor is a lower bound. In our tests in GaN, this method's emission peaks were 0.15 to 0.9 eV too low.", "At a charge of +1, but for the move of the valence-band top to HSE06's, holes are bound hardly more deeply than in the perfect crystal, if at all, and may lie on the host. So that charge isn't counted. By this method a hole also traps itself in the perfect crystal, by 0.60 eV, so no more than the rest of its depth binds it to the defect. Whether a charge more positive than 0 is stable isn't known, since that turns on an energy that this method can't give.", "These numbers aren't settled, and are only for information. With the Fermi level at the valence-band top, the formation energy came out at 2.10 eV at a charge of +3, 2.62 eV at +2 and 3.31 eV at +1. Counted from the valence-band top, the runs put the level (+3/+2) at 0.52 eV, the level (+2/+1) at 0.69 eV, the level (+1/0) at 0.80 eV and the level (0/−1) at 0.92 eV.", "O₂ is taken as no richer than at 1000 K and 1 bar, and all else is at 0 K. With the Fermi level less than 1.89 eV below the conduction-band bottom its energy is below zero, so it would form until it had pushed the Fermi level back.", "Each charge's spin was chosen in PBEsol, at a k-point that splits degenerate levels, so a higher one may be the true one. This In has no valence electron left to give once the defect's charge is −2, so at +2 the further holes are on the host's atoms, some of which may have formed a new bond. Only the nearest neighbours are listed, so longer bonds may be left out. In such a compound of Ta, HSE06's gap may be too wide as well as too narrow, and the levels' depths err with it. The edges' error also passes into the formation energies of charged states, and of those with a shallow or localised carrier."]}, "run_times": {"this_property": ["Our DFT code, r²SCAN single point (12 atoms, 72 k-points): 6 s on 4 vCPUs (AMD EPYC 9R45).", "Our DFT code, HSE06 single point with band energies (12 atoms, 36 k-points, bands at 8 k-points): 49 s on 16 vCPUs (AMD EPYC).", "Our DFT code, r²SCAN single point with band energies (12 atoms, 128 k-points, bands at 4 k-points): 11 s on 4 vCPUs (AMD EPYC).", "Our DFT code, r²SCAN DFPT Γ-point phonons, permittivity and Born charges with their ground state (12 atoms, 72 k-points, further k-points of its own for the field's response): 18 s on 16 vCPUs (AMD EPYC).", "pydefect, finite-size charge corrections, 31 runs: 2 to 4 s each on 4 vCPUs (AMD EPYC), summing to 77 s.", "Its runs, timed or not, include those on the perfect crystal, and any on an element, but not those behind its hull of competing phases."]}}